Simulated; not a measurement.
{"formula": "AgSb2Te3", "space_group": "Immm", "property": "relaxed structure and formation energy", "method": {"name": "r²SCAN+rVV10", "program": "dft"}, "notes": ["A learned potential took the relaxation's first steps, and DFT finished it. No distortion of lower symmetry was looked for, except any that an order of spins or orbitals brings, so the crystal may be unstable against one.", "The values with spin–orbit coupling rest on a further run, with no atom moved. All the others leave it out.", "The hull is built from a list of measured and predicted phases of these elements, in the same method. Most of those were relaxed by a learned potential and then loosely by DFT, which in a few left the potential's cell as it was.", "In our tests the cohesive energies of 22 transition metals missed by 0.4 eV per atom on average, and a compound carries its elements' errors in proportion.", "The states at the Fermi level are averaged over about 0.1 eV.", "A label such as Te1 counts that element's sites, in the structure's order.", "The formation energy is relative to fcc Ag, rhombohedral Sb and trigonal Te.", "Our list of phases has no other structure of this formula, so none was compared."], "structure": {"cell": {"a": 4.357, "b": 6.196, "c": 12.819}, "sites": [["Ag", "2a", 0, 0, 0], ["Sb", "4i", 0, 0, 0.3308], ["Te", "2d", 0.5, 0, 0.5], ["Te", "4j", 0.5, 0, 0.1617]], "relaxed_in": "r²SCAN+rVV10", "before_relaxation": {"source": "a calculated one from the Alexandria database", "space_group": "Immm", "cell": {"a": 4.351, "b": 6.275, "c": 13.107}, "sites": [["Ag", "2a", 0, 0, 0], ["Sb", "4i", 0, 0, 0.3289], ["Te", "2d", 0.5, 0, 0.5], ["Te", "4j", 0.5, 0, 0.1639]]}}, "values": {"formation_energy_eV_per_atom": -0.049, "energy_above_hull_meV_per_atom": 61, "cohesive_energy_eV_per_atom": 2.76, "band_gap_eV": 0.0, "states_at_fermi_level_per_eV_per_atom": 0.41, "unenhanced_sommerfeld_coefficient_mJ_per_K2_per_mol_of_atoms": 0.97, "density_g_per_cm3": 7.05, "volume_Å3_per_atom": 28.84, "magnetic_order": "none", "formation_energy_with_spin_orbit_eV_per_atom": -0.044, "band_gap_with_spin_orbit_eV": 0.0, "states_at_fermi_level_with_spin_orbit_per_eV_per_atom": 0.39, "dimensions_of_bonding": 3, "is_polar": false, "nearest_neighbours_Å": {"Ag–Te": 3.01, "Sb–Te": 3.07}, "neighbours": {"Ag": "6 Te (4 at 3.01 and 2 at 3.10 Å) [AgTe₆ octahedron]", "Sb": "6 Te (4 at 3.07 and 2 at 3.10 Å) [SbTe₆ octahedron]", "Te1": "4 Sb at 3.07 Å and 2 Ag at 3.10 Å", "Te2": "2 Ag at 3.01 Å and 4 Sb (2 at 3.07 and 2 at 3.10 Å)"}, "lowest_mixture_of_other_formulas": [{"formula": "Sb8Te9", "space_group": "R-3m", "share_of_atoms": 0.472, "formation_energy_eV_per_atom": -0.115}, {"formula": "Sb2Te3", "space_group": "R-3m", "share_of_atoms": 0.278, "formation_energy_eV_per_atom": -0.128, "structure_is_from": "the Materials Project"}, {"formula": "Ag2Te", "space_group": "P2_1/c", "share_of_atoms": 0.25, "formation_energy_eV_per_atom": -0.081, "structure_is_from": "the Materials Project"}], "energy_above_that_mixture_meV_per_atom": 61}, "notes_on_the_results": {"notes": ["Through its 6 Te, Ag shares edges with 2 Ag and 10 Sb, and corners with 2 Ag (Ag–Te–Ag 180°) and 4 Sb. Through its 6 Te, Sb shares edges with 5 Ag and 7 Sb, and corners with 2 Ag and 4 Sb (Sb–Te–Sb 176 to 180°).", "No lower state came from starting with parallel spins."], "on_the_method": {"known_error": "On compounds with a large volume per atom in our tests, it missed measured formation enthalpies by 0.06 eV per atom and volumes by 1.7% on average. Its competing phases and elements may have used any of our builds. Put on one zero, their energies agreed within 0.13 meV per atom in nine of ten, but about one magnetic run in fifty ended in another state."}}, "run_times": {"relaxation_and_ground_state": ["The learned potential PET-MAD, first guess at the structure, which DFT may not use (6 atoms): 12 s on 4 vCPUs (AMD EPYC).", "r²SCAN+rVV10 single point, 5 runs (6 atoms): from 8 s (192 k-points, light settings) to 13 s (192 k-points, spin-polarised, light settings) on 4 vCPUs (AMD EPYC), summing to 57 s.", "r²SCAN+rVV10 relaxation, 2 runs (6 atoms, 5 steps): 10 s (240 k-points) and 13 s (540 k-points) on 16 vCPUs.", "r²SCAN+rVV10 single point with band energies (6 atoms, 243 k-points, bands at 220 k-points): 8 s on 16 vCPUs (AMD EPYC).", "r²SCAN+rVV10 single point with density of states (6 atoms, 135 k-points, 1,080-point k-mesh for the density of states): 10 s on 16 vCPUs (AMD EPYC).", "r²SCAN+rVV10+SOC single point with density of states (6 atoms, 135 k-points, 1,080-point k-mesh for the density of states): 28 s on 16 vCPUs (AMD EPYC).", "Together these used 23 vCPU-minutes."]}}